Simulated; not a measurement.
{"defect": "a dangling bond on Si, backed by three Si", "passivant": "O", "place": "0.7 Å into the Si from interface 2, the lower (001) face of Si under HfO₂", "stack": "HfO₂ on Si(001)", "series": ["one dangling bond's passivants (at H124, a dangling bond on Si, backed by three Si) in a stack of HfO₂ on Si(001), by the passivant", "O on the dangling bonds in a stack of HfO₂ on Si(001)"], "model": "The clean cell has 237 atoms and is 10.9 × 10.9 Å in the plane. It repeats 17 Å of Si and 14 Å of amorphous HfO₂, with no vacuum. The cell is a periodic stack of 17 Å of Si(001), at its own r²SCAN lattice in the plane, and 14 Å of amorphous HfO₂, of about 10.0 g/cm³. The channel's two faces have 24 Si–O and 4 Si–H bonds, and 2 Si–Si between their own atoms. The film has just enough oxygen to close every shell. The learned potentials NEP89 and PET-MAD melted the film and cooled it over about 160 ps, with restraints that kept the faces' chosen bonds, the layers and a small dipole, and kept it from crystallising. It was chosen from several such quenches for a clean gap and a weak field in the channel, in r²SCAN. r²SCAN made and undid 24 defects in it, to let it settle, and relaxed its atoms and its period. A real interface has many local structures, and this is only one model.", "method": "Plane-wave PAW DFT in our DFT code, with waves that fade out about a cutoff of 510 eV and end at 561, the one k-point (¼, ¼, ¼) and 0.01 eV of Gaussian smearing. The meta-GGA r²SCAN and the screened hybrid HSE06 each relaxed all the atoms, at a fixed lattice. The learned potential PET-MAD, which knows no charge, relaxed 9 starts of the bare defect and 42 with the passivant, and proposed their forms. Rough neutral single points, and then the relaxed states' orbitals, suggested which charges could be stable with the Fermi level between about -1.6 and 2.7 eV on HSE06's scale below. No charge past ±4 was tried, nor past ±2 in a cell that differs from the clean one only by an O atom or an added H. r²SCAN relaxed the likeliest forms, and any that were built by rule, with the charge +1, 0 or −1 when bare and 0 or −1 with the passivant. In each charge that the passivated one held, it also relaxed any new form among the lowest two that another learned potential found from those forms and 32 or more distortions. For the passivated defect that search had two rounds, whose starts and forms are counted together, repeats included. The second had more and other distortions, and handed up to twice as many forms to r²SCAN. HSE06 relaxed the lowest of them, and further starts. Each charge's lowest state was then solved again with a free spin and a search for lower electronic states. A charge counts only if it stays at the defect, and its periodic images are removed by this study's own solution of Komsa and Pasquarello's model for layered dielectrics. The single points are only of the charges that HSE06 holds. So small a cell can't show a shallow level. A layer's band edges are calculated apart, in the same functional on a k-mesh, and lined up by the potential at its inner atoms. They are the bulk material's, and lack a thin layer's confinement, though a monolayer's are those of the lone sheet. A crystal's have r²SCAN's shift from spin–orbit coupling, which nothing else has, and a glass's lie in the tails of its bands. No energy has vibrations or temperature.", "known_errors": "Against 10 measured activation energies of H₂'s reaction with dangling bonds and of the H's loss, with zero-point terms, HSE06 was 0.35 eV off on average (16% of their size). That missed our marks, but beat predicting no change between like cases. The others' mean misses were: HISS 0.36 eV (17%), r²SCAN 0.39 eV (18%). At the Si and Ge of a channel, its barriers counted from H₂ in the gas were on average 0.33 eV too low (21%), and its energies to free an H atom 0.48 eV too high (18%). Some of the measured barriers count from H₂ dissolved in the oxide, which could move that first error by 0.1 eV (6%) either way. Those are all in Si, SiGe, SiC or SiO₂, and no other material's, passivant's or step's energy was checked. r²SCAN's anharmonic X–H stretches were on average 2.6% from 12 measured ones, some of them on free surfaces. That failed our check, as it did no better between like cases than predicting no change. Against 10 measured levels of dangling bonds at Si and SiC under SiO₂, HSE06 was 0.58 eV off on average (28% of the gap). That failed our check, as it did no better between like cases than predicting no change. On Si its +1/0 levels were on average 0.31 eV too low (28%), and its 0/−1 levels 0.13 eV too high (12%). On SiC those of a C adatom over a second-layer C, which may not be the measured centre, were 2.01 eV too high (62%). Against 46 measured levels of main-group defects in bulk crystals, placed in the middle of such stacks' channels, HSE06 gave a value for 43, and was 0.13 eV off on average (7% of the gap). That missed our marks, but beat predicting no change between like cases. Against 24 measured levels of transition metals placed likewise, HSE06 was 0.18 eV off on average (13% of the gap). That passed our check. Against 9 measured levels in insulators, which are less surely assigned, HSE06 gave a value for 7, and was 0.54 eV off on average (8% of the insulator's calculated gap), mostly too low. That missed our marks, but beat predicting no change between like cases. Against 36 measured valence offsets at insulators, HSE06 was 0.73 eV off on average (36% of their size), mostly too low. That missed our marks, but beat predicting no change between like cases. HSE06's isotropic hyperfine couplings were a median of 22% from 9 measured ones. That missed our marks, but beat predicting no change between like cases. This stack's HSE06 barrier for holes from Si into amorphous HfO₂, as a mean over its interfaces, is 0.20 eV (8%) under the median of 6 laboratories' measurements, which span 0.6 eV. This stack's HSE06 barrier for electrons from the valence edge of Si into amorphous HfO₂, as a mean over its interfaces, is 0.07 eV (2%) under one laboratory's measurement. A 4×4 k-mesh moved r²SCAN's formation energies of seven defects by up to 0.03 eV (about 1%) in a stack on Si that is 12 Å wide, and a Si vacancy's by 0.18 eV (about 5%) in one of 11 Å. The search for forms had one round unless the method says two, and it can miss a lower one, above all in a glass. After one round, a harder search put some charge over 0.1 eV lower in r²SCAN in 18 of 70 random defects, by 0.55 eV on average (19% of those formation energies) and up to 1.3. After two, a third round did so in 8 of 50 others, by 0.47 eV on average (23% of those formation energies) and up to 1.0. A state with fewer than two unpaired electrons had our DFT code's light search for lower electronic states, and its standard one lowered none of 180 such states. In 139 defects, VASP's r²SCAN levels on the same structures differed by 0.02 eV on average (0.8% of the first layer's HSE06 gap). In 73 cases drawn at random, a wider search from another seed found a passivated form over 0.1 eV lower in r²SCAN for 21, by up to 3.44 eV (74% of its binding energy). In 69 cases, VASP's r²SCAN binding energy on the same structures differed by 0.03 eV on average (0.5%).", "notes": ["The stack was built round an H atom at this site, so a larger passivant may have less room than one that was there as the insulator grew.", "In each charge the search preferred forms in which the passivant stays as a cap on that atom. One with other bonds can be lower.", "In HSE06 the passivant isn't only a cap, as it also bonds to other atoms: in charge −1, Hf169. Such a charge's energies aren't those of one bond.", "Bare: At a level outside the gap of Si, one of the two charges would in time give its carrier to those bands. It stays at the defect here, since this thin cell's gap is wider or its own atoms hold it.", "With the passivant: None of the other charges that were tried gave HSE06 a deep level in that range. This cell can't show a shallow level.", "With the passivant: The defect may have further levels in its own layer's wider gap, since a charge whose orbital lies in the bands of Si can't be kept on it here."], "conventions": "Edges, levels and orbitals count from each functional's own valence edge of Si, where that layer comes nearest to the bare defect. A built-in field makes that edge vary with depth, which moves any energy that changes the charge. A binding energy is what it takes to remove the passivant, and a reaction energy is negative where passivation gives energy off. An energy at an edge or at mid-gap has the Fermi level there in Si, and each defect in its lowest held charge. Atoms keep their numbers in the clean stack, added ones follow those, and z runs across the layers. Each near atom is at its periodic image nearest the defect, so a bond may cross the cell's edge. An IAO charge is an atom's charge in our DFT code's intrinsic atomic orbitals.", "band_edges_eV": {"HSE06": {"Si": {"valence": 0.0, "conduction": 1.13}, "amorphous HfO₂": {"valence": -2.86, "conduction": 2.69}}, "HISS": {"Si": {"valence": 0.0, "conduction": 1.41}, "amorphous HfO₂": {"valence": -3.22, "conduction": 3.13}}, "TASK": {"Si": {"valence": 0.0, "conduction": 1.0}, "amorphous HfO₂": {"valence": -2.6, "conduction": 2.71}}, "r²SCAN": {"Si": {"valence": 0.0, "conduction": 0.76}, "amorphous HfO₂": {"valence": -2.33, "conduction": 2.11}}, "G₀W₀ from HSE06, in the bulk crystal, on HSE06's scale, with no like correction to the defect's levels": {"known_error": "G₀W₀'s edges aren't shown to be better than the hybrids'. It has no vertex terms or vibrations, its gap of Si is 1.41 eV, or 26% over the 1.12 measured at room temperature, and a start from r²SCAN made seven crystals' gaps 6 to 15% narrower.", "Si": {"valence": -0.55, "conduction": 0.86}}}, "binding_energy_eV": {"against a free O atom": {"with both in charge −1": {"HSE06": 7.36, "HISS": 7.54, "r²SCAN": 7.62}, "at the valence edge": {"HSE06": 7.31, "HISS": 7.2, "r²SCAN": 7.62}, "at mid-gap": {"HSE06": 7.36, "HISS": 7.54, "r²SCAN": 7.62}, "at the conduction edge": {"HSE06": 7.36, "HISS": 7.54, "r²SCAN": 7.62}}}, "reaction_energy_at_mid-gap_eV": {"exchanging atoms with O₂ molecules": {"HSE06": -4.64, "HISS": -5.01, "r²SCAN": -4.8}, "from H₂O, giving off H₂": {"HSE06": -2.03, "HISS": -2.25, "r²SCAN": -2.31}}, "effect on the gap of Si": {"bare, it has a deep level in the gap; with the passivant, it has the charge −1 across the gap, as a fixed charge or an ionised acceptor": ["HSE06", "HISS"], "bare, it has the charge −1 across the gap, as a fixed charge or an ionised acceptor; with the passivant, it has the charge −1 across the gap, as a fixed charge or an ionised acceptor": ["r²SCAN"]}, "lowest_held_charges_as_the_Fermi_level_rises_through_that_gap": {"bare": {"HSE06": ["0", "−1"], "HISS": ["+1", "0", "−1"], "TASK": ["−1"], "r²SCAN": ["−1"]}, "passivated": {"HSE06": ["−1"], "HISS": ["−1"], "r²SCAN": ["−1"]}}, "charge_transition_levels_eV": {"bare": {"+1/0": {"HSE06": -0.11, "HISS": 0.03, "TASK": -0.63, "r²SCAN": -0.42}, "0/−1": {"HSE06": 0.05, "HISS": 0.3, "TASK": -0.27, "r²SCAN": -0.15}}, "passivated": "No deep level was found."}, "agreement_of_the_functionals": {"spread_of_the_binding_energy_at_mid-gap": "0.26 eV, or 4% of HSE06's binding energy", "all_give_the_reaction_with_the_elements_one_sign": true, "all_give_one_effect_on_the_gap": false}, "bare_at_mid-gap_in_HSE06": [{"charge": "−1", "net_spin_moment_mu_B": 0, "atoms": [{"atom": "Si6", "bonds_angstrom": {"Si13": 2.354, "Si7": 2.422, "Si14": 2.428, "Hf169": 3.15}, "bond_angles_degrees": [94.8, 96.6, 100.1, 100.3, 104.0, 154.0], "iao_charge": -0.39, "iao_charge_in_the_clean_stack": 0.05}], "new_bonds_angstrom": {"Si6–Hf169": 3.15}, "largest_move_of_a_host_atom_angstrom": {"within 5 Å": 0.42, "beyond": 0.15}, "localised_orbitals": [{"eV": -0.51, "spin": "both", "filling": 1.0, "share_on_the_near_atoms": 0.55, "largest_shares": {"Si6": 0.22, "Si7": 0.06, "Si13": 0.05, "Si21": 0.04}}], "included_correction_for_periodic_images_eV": 0.03}], "passivated_in_HSE06": [{"charge": "−1", "net_spin_moment_mu_B": 0, "atoms": [{"atom": "O238", "bonds_angstrom": {"Si6": 1.629, "Hf169": 1.993}, "bond_angles_degrees": [149.5], "iao_charge": -0.84}, {"atom": "Si6", "bonds_angstrom": {"O238": 1.629, "Si13": 2.324, "Si14": 2.382, "Si7": 2.401}, "bond_angles_degrees": [101.3, 102.9, 104.0, 108.8, 111.3, 127.9], "iao_charge": 0.56, "iao_charge_in_the_clean_stack": 0.05}], "new_bonds_angstrom": {"Si6–O238": 1.63, "Hf169–O238": 1.99}, "largest_move_of_a_host_atom_angstrom": {"within 5 Å": 0.19, "beyond": 0.12}, "included_correction_for_periodic_images_eV": 0.0, "near_atoms_angstrom": {"Si6": [0.05, 0.24, 0.78], "O238": [-0.05, -0.24, -0.78], "Si13": [-0.79, -1.57, 1.97], "Si7": [-1.47, 2.09, 0.81], "Hf169": [-1.06, -1.15, -2.23], "Si14": [1.96, 1.09, 1.92], "O125": [-1.51, 2.49, -0.76], "O123": [-2.46, -2.42, -0.94], "O137": [1.0, 1.95, -2.87], "O158": [-2.14, 0.58, -2.86], "Si5": [-1.94, -3.06, 0.49], "O152": [0.11, -2.84, -2.44], "O225": [0.24, -0.71, -3.69], "Hf147": [-0.98, 2.48, -2.68], "Si21": [-2.11, -0.24, 3.37], "Si10": [-3.33, 1.23, 2.0], "Si24": [0.74, 2.55, 3.32], "Si15": [-0.61, 3.92, 1.96], "Si29": [-0.68, 1.16, 4.62]}}], "charges_tried_and_not_held_with_the_passivant": {"HSE06": {"0": "a hole lay in the stack's own filled states, wholly or in part"}, "r²SCAN": {"0": "a hole lay in the stack's own filled states, wholly or in part"}}, "run_times": ["r²SCAN relaxation in our DFT code, 12 runs (236 to 237 atoms): 109 to 349 s each on 16 vCPUs (AMD EPYC).", "search of the defect's forms with the learned potential PET-MAD, 3 runs (236 to 237 atoms): 213 to 355 s each on 16 vCPUs (AMD EPYC, Intel Xeon).", "r²SCAN single point with a search for lower states in our DFT code, 5 runs (236 to 237 atoms): 208 to 522 s each on 16 vCPUs (AMD EPYC).", "r²SCAN rough single points on the proposed forms in our DFT code, 3 runs (236 to 237 atoms): 82 to 132 s each on 16 vCPUs (AMD EPYC).", "HSE06 relaxation in our DFT code (237 atoms): 712 s on 16 vCPUs (AMD EPYC).", "HSE06 single point with a search for lower states in our DFT code, 4 runs (236 to 237 atoms): 941 to 1,194 s each on 32 vCPUs (AMD EPYC).", "HSE06 relaxation in our DFT code, 2 runs (236 atoms): 27 to 39 s each on one H200.", "HSE06 relaxation in our DFT code, 3 runs (236 to 237 atoms): 22 to 38 s each on one H100.", "HISS single point with a search for lower states in our DFT code, 2 runs (236 atoms): 73 to 99 s each on one H200.", "HISS single point with a search for lower states in our DFT code (237 atoms): 1,365 s on 32 vCPUs (AMD EPYC).", "HISS single point with a search for lower states in our DFT code, 2 runs (236 to 237 atoms): 78 to 79 s each on one H100.", "TASK single point with a search for lower states in our DFT code, 4 runs (236 to 237 atoms): 240 to 563 s each on 16 vCPUs (AMD EPYC).", "relaxations with a learned potential, and not DFT, 2 runs (237 atoms): 5 to 11 s each on one shared H100.", "HSE06 single point with a search for lower states in our DFT code (237 atoms): 64 s on one H100."]}